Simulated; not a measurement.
{"formula": "PbSe2", "space_group": "I4/mcm", "property": "surface energy and work function", "of": {"face": "(1 1 2)", "termination": "half a plane of Pb2Se2, with Se at 0.77 Å beneath it as cut"}, "method": {"name": "r²SCAN+rVV10 on a slab", "program": "dft", "known_error": "In our r²SCAN tests, work functions were 0.2 eV too low on average and up to 0.7 (37 faces of 16 crystals), and five elements' mean surface energies within 21% of measurement; compounds' are untested."}, "notes": ["The surface stress is rough: in our test on one face of a metal, it went from 0.8 to 1.9 N/m with the mesh and the thickness.", "The cut leaves half of one plane on each side, and a face that ends in a whole plane can have very different values.", "The cut breaks 14.7 Pb–Se (3.18 Å) and 3.7 Se–Se (2.37 Å) bonds per nm², for the two new faces together.", "The slab is bare and stoichiometric. A learned potential (PET-OMat) chose its cut and starting positions, from which r²SCAN+rVV10 relaxed it. A reconstruction may have been missed, and no other thickness was tried.", "The values leave out spin–orbit coupling."], "caution": "Some of these results are doubtful; see the notes after them.", "values": {"surface_energy_J_per_m2": 0.47, "work_function_eV": null, "tensile_surface_stress_averaged_over_directions_N_per_m": 0.2, "outer_atoms_move_out_from_slab_middle_A": {"Se": -0.1, "Pb": -0.29}}, "structure": {"cell": {"a": 6.445, "c": 7.728}, "sites": [["Pb", "4a", 0, 0, 0.25], ["Se", "8h", 0.1303, 0.6303, 0]], "relaxed_in": "r²SCAN+rVV10", "starting_structure": "a calculated one from the Materials Project", "slab": {"atoms": 30, "thickness_A": 14.7, "surface_cell": {"a": 5.97, "b": 9.11, "gamma": 90.0}}}, "ground_state": {"method": "r²SCAN+rVV10", "program": "dft", "energy_above_hull_meV_per_atom": 31, "magnetic_order": "none"}, "notes_on_the_results": {"notes": ["The crystal has next to no gap, but the slab has one of 0.57 eV, and its Fermi level is taken at the middle of that. So its levels are unreliable, and aren't given as values.", "Relaxing forms new Se–Se bonds of 2.40 Å in place of severed ones.", "It moves Se atoms by up to 1.1 Å, so the values are of a face that has rearranged, and may no longer end as it was cut.", "Another cut of this face gives 0.39 J/m².", "The remaining notes are on the crystal's structure and ground state.", "The ground state's bands, in r²SCAN+rVV10, touch or overlap only slightly, and that functional can close a real gap."]}, "run_times": {"this_property": ["The learned potential PET-OMat, first guess at the structure, which DFT may not use (6 atoms): 7 s on 4 vCPUs (Intel Xeon).", "The learned potential PET-OMat, screening and relaxations of candidate slabs, 3 runs (at most 128 atoms): from 60 s (1 face) to 3.0 min (13 faces) on 16 vCPUs, summing to 5.2 min.", "r²SCAN+rVV10 relaxation in a fixed cell, 4 runs (cell with vacuum): from 2.9 min (30 atoms, 28 k-points, 4 steps) to 27 min (30 atoms, 28 k-points, 17 steps) on 16 vCPUs, summing to 50 min.", "r²SCAN+rVV10 single point, 6 runs: from 34 s (12 atoms, 630 k-points) to 4.2 min (36 atoms, 54 k-points, cell with vacuum) on 16 vCPUs (AMD EPYC), summing to 13 min.", "r²SCAN+rVV10 single point (6 atoms, 1,320 k-points): 74 s on 4 vCPUs (AMD EPYC).", "r²SCAN+rVV10 single point with band energies, 3 runs (cell with vacuum): from 4.7 min (48 atoms, 42 k-points, bands at 14 k-points) to 5.7 min (36 atoms, 54 k-points, bands at 14 k-points) on 16 vCPUs, summing to 16 min.", "Together these used 22 vCPU-hours.", "These runs were for 4 cuts of its faces together."]}}